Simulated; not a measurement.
{"formula": "TlHg2AlCl4", "space_group": "P1", "property": "effective masses", "method": {"name": "r²SCAN+rVV10 without spin–orbit coupling or phonons, as the bare bands' conductivity masses, averaged over each edge's carriers at 300 K", "program": "The DFT code and BoltzTraP2 26.3.1", "known_error": "Without spin–orbit coupling, masses in compounds of Tl, Pb, Bi, Po or At can be far off, and in our tests on two lead chalcogenides were about four times the measured ones or more."}, "notes": ["A carrier's mass is the harmonic mean over directions.", "The distance to the next band is the least at one k-point, among the states within 0.1 eV of the edge.", "Spin–orbit coupling on its heavy atoms can change the masses markedly.", "Coordinates of k are in the reciprocal axes of the conventional cell.", "The remaining notes are on the crystal's structure and ground state.", "Without spin–orbit coupling, the gap in r²SCAN+rVV10 of a halide of Tl or Pb is typically about 10% too narrow.", "With spin–orbit coupling a gap in r²SCAN+rVV10 is usually too narrow, so it needn't be nearer the real one than the gap without."], "caution": "The crystal's structure or ground state is in some doubt; see the notes after the results.", "structure": {"cell": {"a": 5.91, "b": 6.507, "c": 6.348, "alpha": 96.42, "beta": 95.95, "gamma": 108.6}, "sites": [["Tl", "1a", 0, 0, 0], ["Hg", "1a", 0.3062, 0.509, 0.1478], ["Hg", "1a", 0.8594, 0.6277, 0.3089], ["Al", "1a", 0.4838, 0.1145, 0.5719], ["Cl", "1a", 0.5595, 0.0733, 0.2469], ["Cl", "1a", 0.449, -0.1825, 0.7024], ["Cl", "1a", 0.7521, 0.3849, 0.7746], ["Cl", "1a", 1.1479, 0.1777, 0.5518]], "relaxed_in": "r²SCAN+rVV10", "starting_structure": "a calculated one from the Alexandria database"}, "values": {"electron_mass_mₑ": 0.61, "electron_masses_by_direction_mₑ": {"at 24° from the normal to the ac plane": 0.38, "at 21° from a": 0.66, "at 22° from [011]": 1.2}, "electron_density_of_states_mass_mₑ": 1.0, "effective_density_of_conduction_states_at_300_K_per_cm3": 2.6e+19, "conduction_bottom_at": "near k = (0.18, 0.25, 0.31)", "distance_to_the_next_conduction_band_eV": 0.68, "hole_mass_mₑ": 0.61, "hole_masses_by_direction_mₑ": {"at 8° from a": 0.25, "at 18° from b": 1.5, "at 15° from the normal to the ab plane": 3.8}, "hole_density_of_states_mass_mₑ": 1.1, "effective_density_of_valence_states_at_300_K_per_cm3": 2.9e+19, "valence_top_at": "zone-boundary point k = (0, 0.5, 0)", "distance_to_the_next_valence_band_eV": 2.15}, "ground_state": {"method": "r²SCAN+rVV10", "program": "dft", "energy_above_hull_meV_per_atom": 74, "magnetic_order": "none"}, "notes_on_the_results": {"notes": ["The remaining notes are on the crystal's structure and ground state.", "The crystal's relaxation moved far from the starting structure."]}, "run_times": {"this_property": ["r²SCAN+rVV10 single point with band energies, 5 runs (8 atoms, 48 k-points): from 10 s (bands at 292 k-points) to 23 s (bands at 320 k-points) on 16 vCPUs (Intel Xeon), summing to 85 s.", "r²SCAN+rVV10 single point with band energies (8 atoms, 48 k-points, bands at 1 k-point): 7 s on 4 vCPUs (AMD EPYC).", "BoltzTraP2, band interpolation and Boltzmann transport (8 atoms, 3 bands, 627 irreducible k-points): 8 s on 4 vCPUs (Intel Xeon).", "Together these used 24 vCPU-minutes."]}}